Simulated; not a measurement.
{"formula": "C2H16B9N", "space_group": "P2_1", "property": "Bader charges", "method": {"name": "r²SCAN+rVV10, with Bader's analysis of the density", "program": "our DFT code", "known_error": "In our tests on over 100 crystals, our DFT code's and VASP's mean charges of an element differed by 0.01 e in the median, and by about 0.3 e at most, in perchlorates, where our DFT code's match a calculation with all the electrons."}, "notes": ["Sites are numbered by element in the order of the structure's list, and are given only where an element's atoms differ by 0.05 e or more.", "A Bader charge is not an oxidation state: in a salt it's usually smaller, and in an alloy it also counts how the atoms share the space.", "Our own script averages the atoms' charges, and gives any maximum of the density on a bond between two like atoms of a non-metal or metalloid to those atoms.", "The remaining notes are on the crystal's structure and ground state.", "In a crystal of molecules, the gap in r²SCAN+rVV10 was typically 35 to 45% narrower than by G₀W₀ in our tests."], "structure": {"cell": {"a": 5.502, "b": 8.905, "c": 9.754, "beta": 90.32}, "sites": [["C", "2a", 0.0124, -0.0002, 0.1721], ["C", "2a", 0.1161, 0.5, 0.7011], ["H", "2a", 0.0596, -0.0027, 0.631], ["H", "2a", 0.0682, 0.1143, 0.147], ["H", "2a", 0.1054, 0.4562, 0.9092], ["H", "2a", 0.1063, 0.6674, 0.1105], ["H", "2a", 0.0954, 0.3444, 0.1083], ["H", "2a", 0.1721, 0.9276, 0.1816], ["H", "2a", 0.1865, 0.7769, 0.4001], ["H", "2a", 0.2373, 0.2218, 0.3936], ["H", "2a", 0.2761, 0.1495, 0.7796], ["H", "2a", 0.3187, 0.9343, 0.8043], ["H", "2a", 0.4039, 0.7192, 0.8476], ["H", "2a", 0.4326, 0.0152, 0.9899], ["H", "2a", 0.4352, 1.0031, 0.5167], ["H", "2a", 0.443, 0.8207, 0.6591], ["H", "2a", 0.4719, 0.2032, 0.6453], ["H", "2a", 0.4863, 0.3178, 0.8373], ["B", "2a", 0.1455, 0.5011, 0.3304], ["B", "2a", 0.2393, 0.4038, 0.1822], ["B", "2a", 0.2418, 0.6048, 0.1872], ["B", "2a", 0.2955, 0.6709, 0.3582], ["B", "2a", 0.3155, 0.337, 0.3505], ["B", "2a", 0.3503, 0.5046, 0.4655], ["B", "2a", 0.4966, 0.5084, 0.1247], ["B", "2a", 0.4818, 0.1974, 0.7833], ["B", "2a", 0.4776, 0.8293, 0.7931], ["N", "2a", 0.2189, 0.5006, 0.5991]], "relaxed_in": "r²SCAN+rVV10", "starting_structure": "a measured one from the Crystallography Open Database"}, "values": {"mean_charges_e": {"C": 0.54, "H": -0.46, "B": 0.88, "N": -1.61}, "charges_of_unlike_sites_e": {"C1": 0.07, "C2": 1.01, "H1": -0.59, "H2": 0.13, "H3": 0.14, "H4": -0.61, "H5": -0.62, "H6": 0.14, "H7": -0.62, "H8": -0.61, "H9": -0.5, "H10": -0.64, "H11": -0.59, "H12": -0.61, "H13": -0.56, "H14": -0.63, "H15": -0.61, "H16": -0.6, "B1": 0.59, "B2": 0.56, "B3": 0.5, "B4": 0.92, "B5": 0.91, "B6": 1.0, "B7": 0.97, "B8": 1.27, "B9": 1.2}, "mean_basin_volumes_Å3": {"C": 10.1, "H": 9.2, "B": 5.7, "N": 18.2}}, "ground_state": {"method": "r²SCAN+rVV10", "program": "our DFT code", "energy_above_hull_meV_per_atom": 172, "magnetic_order": "none"}, "run_times": {"this_property": ["Our DFT code, r²SCAN+rVV10 single point with Bader charges (56 atoms, 90 k-points): 42 s on 16 vCPUs (AMD EPYC)."]}}